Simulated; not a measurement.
{"formula": "PtAu2Sn2Bi2", "space_group": "C2/m", "property": "band gap", "method": {"name": "HSE06, without phonons or spin–orbit coupling, but for the values that name the coupling", "program": "dft", "known_error": "In our tests HSE06 closed several narrow gaps, of up to 0.3 eV, and an optical one of 0.75 eV. A zero can also be false where the real crystal has a lower symmetry."}, "values": {"band_gap_eV": 0.0, "band_gap_with_spin_orbit_eV": 0.0}, "structure": {"cell": {"a": 12.512, "b": 4.184, "c": 8.769, "beta": 131.95}, "sites": [["Pt", "2a", 0, 0, 0], ["Au", "4i", 0.1154, 0, 0.7199], ["Sn", "4i", 0.4104, 0, 0.0873], ["Bi", "4i", 0.2787, 0, 0.3783]], "relaxed_in": "r²SCAN", "starting_structure": "a calculated one from the Alexandria database"}, "ground_state": {"method": "r²SCAN", "program": "dft", "energy_above_hull_meV_per_atom": 77, "band_gap_eV": 0.0, "band_gap_with_spin_orbit_eV": 0.0, "magnetic_order": "none"}, "notes_on_the_results": {"notes": ["When HSE06 is made self-consistent with spin–orbit coupling, there is still no gap.", "The remaining notes are on the crystal's structure and ground state.", "The crystal's relaxation began in space group P-1 with 7 atoms in the primitive cell, and ended within 0.03 Å of the higher symmetry of space group C2/m."]}, "run_times": {"this_property": ["HSE06 single point with band energies (7 atoms, 96 k-points, bands at 13 k-points): 30 s on 16 vCPUs (AMD EPYC).", "r²SCAN+SOC single point with band energies (7 atoms, 168 k-points, with a search for the band edges over many further k-points): 21 s on 16 vCPUs (AMD EPYC).", "HSE06+SOC single point with band energies (7 atoms, 96 k-points, bands at 4 k-points): 3.7 min on 32 vCPUs (Intel Xeon).", "Together these used 2.2 vCPU-hours."]}}